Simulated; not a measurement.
{"formula": "YMnPd6", "space_group": "P4/mmm", "property": "electric field gradients and quadrupole couplings", "method": {"name": "r²SCAN", "program": "our DFT code", "known_error": "In our tests on 74 crystals, none a known magnet or with a U, 83 quadrupole couplings lay typically 10% from the measured ones, but small ones can be far off, and in four salts with nearly degenerate d orbitals Fe's Mössbauer splittings were mostly 1.6 to 3 times too large."}, "notes": ["The gradients are for atoms at rest. Vzz is the tensor's principal value of largest size. A coupling is the size of eQVzz/h, for the isotope's tabulated quadrupole moment Q (Stone, IAEA, INDC(NDS)-0833, 2021). A site's number counts its element's sites in the structure's order.", "The gradients are those of the magnetic state, whose order, uneven filling of the orbitals or slight distortion can give a site a gradient or an asymmetry that the structure's symmetry forbids. Where it makes a site's atoms differ, the largest is given. An NQR line leaves out the hyperfine field of that order, which would split it.", "The remaining notes are on the crystal's structure and ground state.", "r²SCAN can give a metal moments that are too large, or that the real one lacks, and can choose the wrong order."], "caution": "Some of these results are doubtful; see the notes after them.", "structure": {"cell": {"a": 4.023, "c": 7.936}, "sites": [["Y", "1a", 0, 0, 0], ["Mn", "1b", 0, 0, 0.5], ["Pd", "1c", 0.5, 0.5, 0], ["Pd", "1d", 0.5, 0.5, 0.5], ["Pd", "4i", 0, 0.5, 0.2636]], "relaxed_in": "r²SCAN", "starting_structure": "a calculated one from the Alexandria database"}, "values": {"sites": {"Y": {"Vzz_1e21_V_per_m2": -0.5, "asymmetry": 0.0}, "Mn": {"Vzz_1e21_V_per_m2": -0.38, "asymmetry": 0.0, "Vzz_axis": "along c", "isotope": "55Mn", "quadrupole_coupling_size_MHz": 3.04, "highest_NQR_line_MHz": 0.912}, "Pd1": {"Vzz_1e21_V_per_m2": -12.2, "asymmetry": 0.0, "isotope": "105Pd", "quadrupole_coupling_size_MHz": 195, "highest_NQR_line_MHz": 58.4}, "Pd2": {"Vzz_1e21_V_per_m2": -1.89, "asymmetry": 0.0, "isotope": "105Pd", "quadrupole_coupling_size_MHz": 30.2, "highest_NQR_line_MHz": 9.07}, "Pd3": {"Vzz_1e21_V_per_m2": -6.57, "asymmetry": 0.3, "isotope": "105Pd", "quadrupole_coupling_size_MHz": 105, "highest_NQR_line_MHz": 30.9}}}, "ground_state": {"method": "r²SCAN", "program": "our DFT code", "energy_above_hull_meV_per_atom": 23, "magnetic_order": "antiferromagnetic"}, "notes_on_the_results": {"notes": ["By Löwdin's projections, Mn's d orbitals hold 5.40 electrons, and dxy + dx²−y² − (dxz + dyz)/2 − dz² is 0.00, with z along the axis of Vzz. These counts move charge from anions to cations, so they compare only between sites with like neighbours, and to about 0.03 electron. A positive imbalance makes Vzz more positive, but uneven p orbitals, which aren't counted, often outweigh it.", "The gradient at Pd1, Pd2 and Pd3 is what is left of large parts that cancel. In our repeats of gradients over 0.3 × 10²¹ V/m² that passed our other checks, our DFT code's and VASP's sizes differed by over a quarter at 3 of 36 sites of Pd and 12 of 55 of Pt.", "At Y, Pd1, Pd2 and Pd3, a coarser mesh of k-points may change the gradient by up to a quarter, or by 0.04 × 10²¹ V/m² where it is small."]}, "run_times": {"this_property": ["Our DFT code, r²SCAN single point with electric field gradients, 2 runs (16 atoms, spin-polarised): 22 s (324 k-points) and 28 s (726 k-points) on 16 vCPUs (AMD EPYC).", "Our DFT code, r²SCAN single point (16 atoms, 324 k-points, spin-polarised): 26 s on 16 vCPUs (AMD EPYC).", "Together these used 20 vCPU-minutes."]}}